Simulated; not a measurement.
{"formula": "Pd8SnTe2", "space_group": "C2/m", "property": "orbital make-up of the electronic states", "method": {"name": "r²SCAN, with Löwdin's projections of the states", "program": "our DFT code", "known_error": "In our tests on 61 crystals, our DFT code and VASP agreed within 0.05 eV on a centre and 1 point on a share nine times in ten, but another choice of orbitals often changes a share by 10 to 60% of itself, and typically moves a centre by 0.1 eV, or by 0.3 for an early metal's d and 0.7 for a metal's p."}, "notes": ["Our DFT code projects the states on free atoms' orbitals, made orthogonal by Löwdin's method, and our own script averages over energy, so counts and shares are approximate.", "A shell's centre is the mean energy of the middle 80% of its filled states, over all its element's atoms, and its marks are the means around their 10% and 90% points. Its count includes its share of the bonds, so a formally empty shell has one too.", "Energies are from the Fermi level, and states are counted down to −12 eV, or −17 for Sn 5s, Sn 5p, Te 5s and Te 5p. A shell may have gaps between its marks, so its centre is a mean and needn't be a level. Weight in a distant band can pull a mark far out, and the centre too.", "Densities of states are of both spins, and are converged to about 5%, except beside narrow peaks and in dips. Those at the Fermi level are averaged over about 0.1 eV, so beside a steep edge they take in its tail.", "The rest of the states lies in shells that aren't named, such as most elements' outer s, or in no orbital, as between the atoms. Most metals' empty p shells aren't projected on, so their neighbours' counts and shares take in part of that weight.", "These states are calculated without spin–orbit coupling, which would split Sn 5p and Te 5p."], "structure": {"cell": {"a": 15.283, "b": 4.114, "c": 6.348, "beta": 108.93}, "sites": [["Pd", "4i", 0.0852, 0, 0.4505], ["Pd", "4i", 0.1774, 0, 0.9321], ["Pd", "4i", 0.3604, 0, 0.7998], ["Pd", "4i", 0.4633, 0, 0.2556], ["Sn", "2a", 0, 0, 0], ["Te", "4i", 0.3069, 0, 0.3401]], "relaxed_in": "r²SCAN", "starting_structure": "a calculated one from the Alexandria database"}, "values": {"filled_shells": {"Pd 4d": {"electrons_per_atom": 9.3, "centre_eV": -2.85, "lower_mark_eV": -4.9, "upper_mark_eV": -1.2}, "Sn 5s": {"electrons_per_atom": 1.4, "centre_eV": -8.15, "lower_mark_eV": -9.3, "upper_mark_eV": -1.7}, "Sn 5p": {"electrons_per_atom": 2.5, "centre_eV": -4.2, "lower_mark_eV": -5.9, "upper_mark_eV": -1.3}, "Te 5s": {"electrons_per_atom": 1.7, "centre_eV": -12.44, "lower_mark_eV": -13.4, "upper_mark_eV": -4.9}, "Te 5p": {"electrons_per_atom": 4.0, "centre_eV": -4.79, "lower_mark_eV": -6.6, "upper_mark_eV": -0.9}}, "states_at_the_fermi_level_per_eV_per_atom": 0.36, "mean_states_per_eV_per_atom_in_ranges_from_the_fermi_level": {"−1.5 to 0 eV": 0.87, "−0.3 to 0 eV": 0.39, "0 to 0.3 eV": 0.3, "0 to 1.5 eV": 0.41}, "shares_at_the_fermi_level_percent": {"Pd 4d": 55, "Te 5p": 24, "Sn 5p": 5, "Sn 5s": 3, "Te 5s": 2, "the rest": 11}, "states_at_the_fermi_level_per_eV_per_atom_of_its_element": {"Pd 4d": 0.27, "Sn 5s": 0.12, "Sn 5p": 0.21, "Te 5s": 0.042, "Te 5p": 0.46}}, "ground_state": {"method": "r²SCAN", "program": "our DFT code", "energy_above_hull_meV_per_atom": 15, "magnetic_order": "none"}, "notes_on_the_results": {"notes": ["Within 1.5 eV of the Fermi level the density of states, per eV and atom and averaged over about 0.1 eV, is highest (1.55) at the lower end of that range. Within 1.5 eV of the Fermi level it is lowest (0.28) at the upper end of that range."]}, "run_times": {"this_property": ["Our DFT code, r²SCAN single point with density of states (11 atoms, 486 k-points, 3,179-point k-mesh for the density of states): 61 s on 16 vCPUs (AMD EPYC)."]}}